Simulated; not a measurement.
{"material": "amorphous Al₅₃Ta₄₇ oxide", "family": "amorphous high-κ oxides", "design": {"base": "Al", "second": "Ta", "second_percent": 47, "third": null, "third_percent": 0, "fourth": null, "fourth_percent": 0, "nitrogen": 0}, "nominal_atomic_percent": {"Al": 17.85, "O": 66.33, "Ta": 15.82}, "method": "One cell of this glass, which learned potentials quenched from the melt and DFT then relaxed. One cell's values scatter about the glass's. Springs kept the hot anions from pairing. So fast a quench leaves more disorder than a real glass has, and the composition may really crystallise or unmix. VASP then calculated the cells in r²SCAN+rVV10 at one k-point, without spin. A cell counts as relaxed if no force is over 0.15 eV/Å. A learned potential proposes how the ions follow a strain or a field, and directions in which it slides are pinned. That can leave one cell's modulus a fifth too high. The moduli are Voigt's averages, an upper bound. Neighbours are counted within 1.32 times the cation's usual distance to its three nearest anions, and their means are over the cations. The mean bond length averages each kind of bond's median. The formation energy is from the elements' crystals and molecules, whose runs had their own cutoff and k-meshes, with no correction. The electrons' responses are plain r²SCAN's. The spectrum is of independent electrons on a finer mesh, with the empty bands raised by HSE06's shift. Tauc's line is fitted where α is 30,000 to 200,000 per cm, and no gap is given where it ends well below the cells' lowest transitions. The index is at 633 nm, from ε∞ in a finite field, with that spectrum's dispersion.", "check_against_measurements": {"summary": "Against measurements on dense films and bulk glasses of oxides and oxynitrides, this method's mean error, and its root-mean-square error in a change, were: density 1% low and 5% (45 cases); Young's modulus 18% low and 21% (29 cases); index 1% high and 3% (34 cases); dielectric constant κ 3% low and 37% (76 cases); Tauc gap 13% low and 23% (31 cases, and 1 with no value). Over amorphous materials of all sorts, they were 1% high and 2% for 50 bond lengths, and 1% high and 13% for 53 coordination numbers. No formation energy or thermal conductivity was compared.", "properties": {"density": {"bar": "met", "least_change_taken_as_resolved": "12%"}, "Young's modulus": {"bar": "missed, with an error in a change of 21% (23% among films), against a bar of 11% and 64% for predicting no change", "least_change_taken_as_resolved": "26%"}, "refractive index": {"bar": "missed, with an error in a change of 4.1% among films, against a bar of 3.5% and 19% for predicting no change", "least_change_taken_as_resolved": "7%"}, "dielectric constant κ": {"bar": "missed, with an error in a change of 37% (45% among films), against a bar of 15% and 90% for predicting no change", "least_change_taken_as_resolved": "57%"}, "Tauc gap": {"bar": "missed, with an error in a change of 23%, against a bar of 9% and 39% for predicting no change", "least_change_taken_as_resolved": "26%"}, "mean bond length": {"bar": "missed, with an error in a change of 2.7% among films, against a bar of 2% and 22% for predicting no change", "least_change_taken_as_resolved": "4%"}, "mean coordination number": {"bar": "missed, with an error in a change of 13% (15% among films), against a bar of 10% and 69% for predicting no change", "least_change_taken_as_resolved": "17%"}}}, "atoms_in_the_cell": {"Al": 18, "O": 67, "Ta": 16}, "density_g_per_cm3": 5.957, "youngs_modulus_gpa": 114.508, "mean_coordination": 5.118, "mean_bond_length_angstrom": 1.89, "formation_energy_ev_per_atom": -3.105, "static_dielectric_constant": 12.658, "refractive_index": 1.918, "tauc_gap_ev": 4.992, "bulk_modulus_gpa": 101.751, "shear_modulus_gpa": 43.624, "electronic_dielectric_constant": 3.563, "hse06_gap_between_levels_at_gamma_ev": 4.77, "failures": [], "structure_from_the_learned_potential": {"cubic_cell_side_angstrom": 10.826, "positions_angstrom": {"Al": [[4.912, 10.715, 3.585], [0.511, 6.279, 6.488], [2.669, 3.836, 2.837], [1.485, 3.321, 0.146], [10.122, 9.456, 6.532], [7.562, 1.922, 5.747], [10.609, 4.315, 9.148], [9.532, 3.749, 6.366], [8.045, 4.076, 3.582], [1.742, 3.382, 5.788], [3.885, 9.517, 0.874], [5.617, 2.748, 3.629], [5.242, 5.274, 2.024], [4.556, 7.546, 9.881], [7.543, 7.396, 8.887], [6.068, 4.944, 9.943], [10.43, 4.25, 1.852], [10.162, 1.825, 4.016]], "O": [[5.69, 9.491, 4.67], [1.04, 1.533, 0.186], [0.681, 7.299, 0.011], [10.426, 6.684, 4.932], [1.263, 3.409, 1.96], [6.143, 6.752, 9.8], [5.329, 4.351, 0.561], [6.313, 7.852, 6.425], [7.773, 10.224, 0.317], [4.785, 2.792, 5.173], [8.749, 5.341, 2.433], [9.039, 7.82, 9.742], [2.159, 6.638, 5.951], [7.232, 9.086, 8.514], [3.273, 0.182, 4.221], [2.127, 7.508, 3.102], [3.33, 2.722, 10.449], [10.038, 9.881, 8.315], [7.728, 7.11, 4.168], [3.583, 7.491, 0.556], [2.376, 9.825, 6.662], [4.114, 0.47, 0.692], [7.012, 2.945, 7.132], [0.186, 10.351, 5.279], [6.263, 4.398, 3.141], [4.749, 7.033, 4.31], [1.05, 2.055, 4.555], [4.092, 2.968, 2.43], [2.118, 9.747, 1.084], [7.335, 2.559, 4.16], [6.493, 0.62, 5.637], [4.466, 9.315, 10.018], [6.266, 2.021, 10.304], [7.519, 9.322, 2.718], [2.535, 0.41, 9.082], [4.574, 1.988, 7.987], [9.357, 2.098, 5.657], [4.913, 10.038, 7.441], [5.732, 5.177, 5.99], [5.941, 6.882, 1.896], [3.028, 3.8, 7.055], [1.881, 1.711, 6.807], [8.965, 1.437, 9.823], [1.296, 3.37, 9.088], [0.174, 5.959, 8.459], [7.648, 4.238, 9.812], [9.628, 0.533, 2.873], [2.445, 4.439, 4.474], [8.462, 4.754, 5.297], [9.406, 3.517, 8.11], [5.177, 4.54, 8.539], [1.487, 9.066, 9.228], [10.232, 10.053, 0.117], [2.164, 5.083, 0.264], [0.327, 5.871, 2.321], [8.464, 9.476, 6.059], [3.471, 5.455, 2.483], [7.534, 0.582, 8.038], [0.012, 7.923, 7.099], [9.657, 3.258, 3.122], [8.053, 6.281, 7.614], [9.917, 8.41, 2.388], [0.341, 4.422, 6.243], [3.651, 7.587, 8.374], [10.509, 4.092, 0.08], [5.658, 1.221, 2.639], [4.796, 9.339, 2.376]], "Ta": [[6.115, 8.115, 3.282], [8.498, 10.389, 9.372], [1.206, 10.609, 10.587], [1.978, 6.619, 1.193], [4.851, 2.099, 0.763], [7.182, 6.288, 5.957], [1.872, 0.336, 5.434], [2.996, 6.43, 4.317], [4.974, 3.606, 6.896], [3.382, 9.434, 8.25], [10.811, 7.812, 9.117], [7.686, 2.544, 9.014], [2.834, 2.268, 8.558], [9.67, 6.781, 3.287], [6.651, 9.823, 6.554], [8.997, 9.996, 1.803]]}}, "structure_relaxed_by_dft": {"cubic_cell_side_angstrom": 10.747, "positions_angstrom": {"Al": [[5.131, 10.642, 3.819], [0.507, 6.238, 6.462], [2.616, 3.752, 2.888], [1.46, 3.343, 0.14], [10.001, 9.34, 6.36], [7.567, 1.6, 5.819], [10.509, 4.373, 9.106], [9.437, 3.695, 6.325], [8.018, 3.977, 3.605], [1.767, 3.372, 5.828], [3.811, 9.5, 0.931], [5.644, 2.683, 3.677], [5.131, 5.177, 2.121], [4.458, 7.551, 9.842], [7.298, 7.452, 8.52], [6.14, 5.066, 10.099], [10.325, 4.209, 1.864], [10.132, 1.738, 4.015]], "O": [[5.654, 9.074, 4.727], [0.978, 1.565, 0.141], [0.568, 7.303, 0.018], [10.353, 6.644, 4.89], [1.253, 3.38, 1.943], [6.03, 6.771, 9.65], [5.217, 4.334, 0.608], [6.249, 7.655, 6.85], [7.703, 10.271, 0.233], [4.757, 2.717, 5.202], [8.709, 5.247, 2.422], [8.819, 7.856, 9.471], [2.168, 6.577, 5.934], [7.001, 9.229, 8.508], [3.409, 0.161, 4.312], [2.13, 7.486, 3.109], [3.287, 2.761, 10.414], [9.948, 9.84, 8.122], [7.646, 7.023, 4.072], [3.518, 7.519, 0.606], [2.228, 9.766, 6.64], [4.004, 0.52, 0.707], [6.987, 2.816, 7.026], [0.119, 10.342, 5.156], [6.256, 4.315, 3.16], [4.824, 6.762, 4.206], [1.116, 2.059, 4.485], [4.101, 2.963, 2.531], [2.034, 9.701, 1.145], [7.323, 2.484, 4.278], [6.313, 0.454, 5.232], [4.375, 9.317, 9.956], [6.257, 2.078, 10.315], [7.435, 9.265, 2.653], [2.521, 0.421, 9.036], [4.562, 1.954, 7.998], [9.364, 2.035, 5.654], [4.818, 9.985, 7.255], [5.719, 5.133, 6.069], [5.894, 6.734, 1.769], [3.102, 3.857, 7.131], [1.951, 1.736, 6.739], [8.649, 1.501, 9.408], [1.234, 3.368, 8.984], [0.181, 5.973, 8.399], [7.772, 4.415, 10.122], [9.577, 0.525, 2.787], [2.466, 4.388, 4.516], [8.399, 4.724, 5.269], [9.23, 3.679, 8.083], [5.758, 4.187, 8.634], [1.449, 9.042, 9.165], [10.097, 9.985, 10.7], [2.108, 5.11, 0.189], [0.343, 5.819, 2.322], [8.353, 8.958, 5.916], [3.348, 5.384, 2.459], [7.705, 0.381, 7.274], [0.054, 7.891, 7.012], [9.613, 3.181, 3.138], [8.115, 6.189, 7.489], [9.815, 8.332, 2.266], [0.336, 4.374, 6.237], [3.573, 7.549, 8.326], [10.423, 4.077, 0.094], [5.682, 1.207, 2.613], [4.782, 9.323, 2.412]], "Ta": [[6.047, 8.008, 3.126], [8.417, 10.393, 9.162], [1.19, 10.551, 10.508], [1.885, 6.61, 1.18], [4.857, 2.092, 0.851], [7.169, 6.264, 5.883], [1.881, 0.347, 5.356], [2.994, 6.366, 4.298], [5.012, 3.516, 6.861], [3.325, 9.4, 8.175], [10.644, 7.837, 9.012], [7.48, 2.968, 8.983], [2.814, 2.284, 8.566], [9.577, 6.743, 3.25], [6.59, 9.65, 6.464], [8.899, 9.943, 1.701]]}}, "run_times": ["melt and quench on the learned potential PET-MAD-S 1.6 (with VASP's single points, to correct its pressure), 6 runs (101 atoms): 3,006 to 5,783 s each on 4 vCPUs (AMD EPYC, Intel Xeon).", "r²SCAN+rVV10 relaxation in VASP, 6 runs (101 atoms): 255 to 994 s each on 16 vCPUs (AMD EPYC, Intel Xeon).", "r²SCAN response to a field in VASP, 4 runs (101 atoms): 1,113 to 2,173 s each on 16 vCPUs (AMD EPYC, Intel Xeon).", "r²SCAN+rVV10 force constants in VASP, 4 runs (101 atoms): 535 to 836 s each on 16 vCPUs (AMD EPYC, Intel Xeon).", "r²SCAN+rVV10 elastic constants in VASP, 5 runs (101 atoms): 642 to 928 s each on 16 vCPUs (AMD EPYC, Intel Xeon).", "HSE06 levels in VASP, 4 runs (101 atoms): 156 to 222 s each on 16 vCPUs (AMD EPYC, Intel Xeon).", "r²SCAN optical spectrum in VASP, 4 runs (101 atoms): 575 to 915 s each on 16 vCPUs (AMD EPYC, Intel Xeon).", "r²SCAN+rVV10 elastic constants in VASP, with no result: 787 s on 16 vCPUs (Intel Xeon)."]}